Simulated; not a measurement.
{"formula": "Li5TiP3", "space_group": "C2/c", "property": "Bader charges", "method": {"name": "r²SCAN, with Bader's analysis of the density", "program": "our DFT code", "known_error": "In our tests on over 100 crystals, our DFT code's and VASP's mean charges of an element differed by 0.01 e in the median, and by about 0.3 e at most, in perchlorates, where our DFT code's match a calculation with all the electrons."}, "notes": ["A Bader charge is not an oxidation state: in a salt it's usually smaller, and in an alloy it also counts how the atoms share the space.", "Our own script averages the atoms' charges, and gives any maximum of the density on a bond between two like atoms of a non-metal or metalloid to those atoms."], "structure": {"cell": {"a": 13.05, "b": 5.875, "c": 8.223, "beta": 108.35}, "sites": [["Li", "4e", 0, 0.2716, 0.25], ["Li", "8f", 0.1703, 0.2411, 0.5733], ["Li", "8f", 0.1716, 0.2602, 0.0976], ["Ti", "4e", 0, 0.766, 0.25], ["P", "4a", 0, 0, 0], ["P", "8f", 0.154, 0.4656, 0.826]], "relaxed_in": "r²SCAN", "starting_structure": "a calculated one from the Materials Project"}, "values": {"mean_charges_e": {"Li": 0.86, "Ti": 1.57, "P": -1.96}, "mean_basin_volumes_Å3": {"Li": 3.7, "Ti": 11.5, "P": 39.9}}, "ground_state": {"method": "r²SCAN", "program": "our DFT code", "energy_above_hull_meV_per_atom": 12, "magnetic_order": "none"}, "notes_on_the_results": {"notes": ["The remaining notes are on the crystal's structure and ground state.", "At its size, the gap in r²SCAN is typically 20 to 40% too narrow, by our tests, and can be under half the real one."]}, "run_times": {"this_property": ["Our DFT code, r²SCAN single point with Bader charges (18 atoms, 162 k-points): 13 s on 16 vCPUs (Intel Xeon)."]}}